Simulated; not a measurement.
{"formula": "CsNaThI6", "space_group": "P-31c", "property": "electric field gradients and quadrupole couplings", "method": {"name": "r²SCAN+rVV10", "program": "dft", "known_error": "In our tests on 74 crystals, 83 quadrupole couplings of various elements lay typically 10% from the measured ones, and within 25% four times in five, though small ones can be far off."}, "notes": ["The gradients are for atoms at rest. Vzz is the tensor's principal value of largest size. A coupling is the size of eQVzz/h, for the isotope's tabulated quadrupole moment Q (Stone, IAEA, INDC(NDS)-0833, 2021).", "Spin–orbit coupling is left out, which can move the gradients at and beside Th and I. In our tests it moved some heavy elements' by next to nothing, and Bi's in Bi₂Se₃ by over half.", "We haven't compared a gradient at Th with measurement, so the known error doesn't cover it.", "The remaining notes are on the crystal's structure and ground state.", "The gap of a halide in r²SCAN+rVV10 is typically 25 to 35% too narrow, by our tests.", "With spin–orbit coupling a gap in r²SCAN+rVV10 is usually too narrow, so it needn't be nearer the real one than the gap without."], "caution": "The crystal's structure or ground state is in some doubt; see the notes after the results.", "structure": {"cell": {"a": 8.153, "c": 15.645}, "sites": [["Cs", "2b", 0, 0, 0], ["Na", "2c", "1/3", "2/3", 0.25], ["Th", "2d", "2/3", "1/3", 0.25], ["I", "12i", 0.0095, 0.3871, 0.6333]], "relaxed_in": "r²SCAN+rVV10", "starting_structure": "a calculated one from the Alexandria database"}, "values": {"sites": {"Cs": {"Vzz_1e21_V_per_m2": 0.131, "asymmetry": 0.0, "isotope": "133Cs", "quadrupole_coupling_size_MHz": 0.011, "highest_NQR_line_MHz": 0.002}, "Na": {"Vzz_1e21_V_per_m2": -0.041, "asymmetry": 0.0, "isotope": "23Na", "quadrupole_coupling_size_MHz": 0.103, "highest_NQR_line_MHz": 0.051}, "Th": {"Vzz_1e21_V_per_m2": -6.19, "asymmetry": 0.0, "isotope": "229Th", "quadrupole_coupling_size_MHz": 465, "highest_NQR_line_MHz": 140}, "I": {"Vzz_1e21_V_per_m2": 11.8, "asymmetry": 0.21, "Vzz_axis": "towards a neighbouring Th", "isotope": "127I", "quadrupole_coupling_size_MHz": 197, "highest_NQR_line_MHz": 58.6}}}, "ground_state": {"method": "r²SCAN+rVV10", "program": "dft", "energy_above_hull_meV_per_atom": 52, "magnetic_order": "none"}, "notes_on_the_results": {"notes": ["By Löwdin's projections, I's p orbital along the axis of Vzz holds 1.69 electrons, and the two across it 1.83 each on average. These counts move charge from anions to cations, so they compare only between sites with like neighbours, and to about 0.03 electron. In our tests an imbalance of under 0.2 electron followed the gradient poorly.", "The remaining notes are on the crystal's structure and ground state.", "The ground state's band edges weren't searched for again with spin–orbit coupling, so its gap with that may be too wide."]}, "run_times": {"this_property": ["r²SCAN+rVV10 single point with electric field gradients (18 atoms, 48 k-points): 15 s on 16 vCPUs (Intel Xeon).", "r²SCAN+rVV10 single point (18 atoms, 48 k-points): 34 s on 16 vCPUs (Intel Xeon).", "Together these used 13 vCPU-minutes."]}}